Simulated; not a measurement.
{"formula": "Cs3CeBi2S6", "space_group": "C2/m", "property": "electric field gradients and quadrupole couplings", "method": {"name": "r²SCAN+rVV10", "program": "dft", "known_error": "In our tests on 74 crystals, none a known magnet or with a U, 83 quadrupole couplings lay typically 10% from the measured ones, but small ones can be far off, and in four salts with nearly degenerate d orbitals Fe's Mössbauer splittings were mostly 1.6 to 3 times too large."}, "notes": ["The gradients are for atoms at rest. Vzz is the tensor's principal value of largest size. A coupling is the size of eQVzz/h, for the isotope's tabulated quadrupole moment Q (Stone, IAEA, INDC(NDS)-0833, 2021, and for Bi arXiv:2503.19488). A site's number counts its element's sites in the structure's order. The gradients are calculated with harder PAW data than usual, which can change the gradients at elements other than Bi by about a tenth.", "Spin–orbit coupling is left out, which can move the gradients at and beside Ce and Bi. In our tests it moved some heavy elements' by next to nothing, and Bi's in Bi₂Se₃ by over half.", "The gradients are those of the magnetic state, whose order, uneven filling of the orbitals or slight distortion can give a site a gradient or an asymmetry that the structure's symmetry forbids. Where it makes a site's atoms differ, the largest is given. An NQR line leaves out the hyperfine field of that order, which would split it.", "The remaining notes are on the crystal's structure and ground state.", "r²SCAN leaves the 4f electron of trivalent Ce at the Fermi level, which can make an insulator a metal. A partly filled 4f shell has several states in r²SCAN, and a calculation can end in one that is up to 0.1 eV per atom above the lowest.", "The ground state's two gaps alone don't show whether spin–orbit coupling has inverted the bands.", "With spin–orbit coupling a gap in r²SCAN+rVV10 is usually too narrow, unless the bands are inverted, so it needn't be nearer the real one than the gap without.", "r²SCAN+rVV10 can choose the wrong magnetic order, or give one to a crystal that really has none."], "caution": "The crystal's structure or ground state is in some doubt; see the notes after the results.", "values": {"sites": {"Cs1": {"Vzz_1e21_V_per_m2": -15.4, "asymmetry": 0.02, "isotope": "133Cs", "quadrupole_coupling_size_MHz": 1.28, "highest_NQR_line_MHz": 0.274}, "Cs2": {"Vzz_1e21_V_per_m2": -15.4, "asymmetry": 0.01, "isotope": "133Cs", "quadrupole_coupling_size_MHz": 1.27, "highest_NQR_line_MHz": 0.273}, "Ce": {"Vzz_1e21_V_per_m2": null}, "Bi": {"Vzz_1e21_V_per_m2": -1.38, "asymmetry": 0.03, "Vzz_axis": "at 58° to its shortest bond (to S)", "isotope": "209Bi", "quadrupole_coupling_size_MHz": 14.1, "highest_NQR_line_MHz": 2.35}, "S1": {"Vzz_1e21_V_per_m2": -6.28, "asymmetry": 0.25, "isotope": "33S", "quadrupole_coupling_size_MHz": 10.5, "highest_NQR_line_MHz": 5.32}, "S2": {"Vzz_1e21_V_per_m2": -6.25, "asymmetry": 0.25, "isotope": "33S", "quadrupole_coupling_size_MHz": 10.5, "highest_NQR_line_MHz": 5.3}}}, "structure": {"cell": {"a": 7.263, "b": 12.58, "c": 8.389, "beta": 106.77}, "sites": [["Cs", "2a", 0, 0, 0], ["Cs", "4g", 0, 0.3328, 0], ["Ce", "2d", 0, 0.5, 0.5], ["Bi", "4h", 0, 0.1666, 0.5], ["S", "4i", 0.2277, 0, 0.6901], ["S", "8j", 0.2312, 0.3322, 0.6901]], "relaxed_in": "r²SCAN+rVV10", "starting_structure": "a calculated one from the Alexandria database"}, "ground_state": {"method": "r²SCAN+rVV10", "program": "dft", "energy_above_hull_meV_per_atom": 0, "magnetic_order": "ferromagnetic", "kind_of_order_is_decided_in_this_method": false}, "notes_on_the_results": {"notes": ["In 10²¹ V/m², Vzz comes out as +5.91 (asymmetry 0.00) at Ce. That isn't given as a value, since the f shell may be partly filled, and this calculation can't be relied on for which of its orbitals are filled.", "By Löwdin's projections, Bi's p orbital along the axis of Vzz holds 0.70 electrons, and the two across it 0.70 each on average. These counts move charge from anions to cations, so they compare only between sites with like neighbours, and to about 0.03 electron. In our tests an imbalance of under 0.2 electron followed the gradient poorly.", "The remaining notes are on the crystal's structure and ground state.", "The magnetic order is undecided, since the lowest states are too close to rank with confidence. The spins lie 7.3 Å or more apart and hardly couple, so they would be paramagnetic at all but the lowest temperatures.", "Beside the open 4f shell of trivalent Ce, the gap in r²SCAN+rVV10 usually opens at the 4f levels, and one of this size was typically a third of HSE06's in our tests."]}, "run_times": {"this_property": ["r²SCAN+rVV10 single point with electric field gradients (12 atoms, 144 k-points, spin-polarised, 800 eV cutoff): 7.1 min on 16 vCPUs (Intel Xeon).", "r²SCAN+rVV10 single point (12 atoms, 144 k-points, spin-polarised): 56 s on 16 vCPUs (Intel Xeon).", "Together these used 2.1 vCPU-hours."]}}